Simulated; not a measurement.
{"formula": "SbAsTe3", "space_group": "Pnma", "property": "relaxed structure and formation energy", "method": {"name": "r²SCAN+rVV10", "program": "dft", "known_error": "On crystals of molecules or chains in our tests, it missed measured formation enthalpies by 0.07 eV per atom and volumes by 3% on average. Its competing phases and elements may have used any of our builds. Put on one zero, their energies agreed within 0.13 meV per atom in nine of ten, but about one magnetic run in fifty ended in another state."}, "notes": ["A learned potential took the relaxation's first steps, and DFT finished it. No distortion of lower symmetry was looked for, except any that an order of spins or orbitals brings, so the crystal may be unstable against one.", "The values with spin–orbit coupling rest on a further run, with no atom moved. All the others leave it out.", "The hull is built from a list of measured and predicted phases of these elements, in the same method. Most of those were relaxed by a learned potential and then loosely by DFT, which in a few left the potential's cell as it was.", "A label such as Te1 counts that element's sites, in the structure's order.", "The formation energy is relative to rhombohedral Sb, grey As and trigonal Te.", "Our list of phases has no other structure of this formula, so none was compared.", "Without spin–orbit coupling, a narrow gap in r²SCAN+rVV10 of a compound of Sb, Te, Hg or Tl can be too wide as well as too narrow.", "With spin–orbit coupling a gap in r²SCAN+rVV10 is usually too narrow, so it needn't be nearer the real one than the gap without."], "caution": "Some of these results are doubtful; see the notes after them.", "structure": {"cell": {"a": 10.208, "b": 4.133, "c": 15}, "sites": [["Sb", "4c", 0.0382, 0.25, 0.1331], ["As", "4c", 0.1446, 0.25, 0.5488], ["Te", "4c", 0.0082, 0.25, 0.3818], ["Te", "4c", 0.1729, 0.25, 0.9683], ["Te", "4c", 0.2939, 0.25, 0.7107]], "relaxed_in": "r²SCAN+rVV10", "before_relaxation": {"source": "a calculated one from the Alexandria database", "space_group": "Pnma", "cell": {"a": 10.403, "b": 4.183, "c": 15.193}, "sites": [["Sb", "4c", 0.0388, 0.25, 0.1299], ["As", "4c", 0.1454, 0.25, 0.5472], ["Te", "4c", 0.0052, 0.25, 0.3823], ["Te", "4c", 0.1746, 0.25, 0.9668], ["Te", "4c", 0.2964, 0.25, 0.7075]]}}, "values": {"formation_energy_eV_per_atom": -0.057, "energy_above_hull_meV_per_atom": 11, "cohesive_energy_eV_per_atom": 2.73, "band_gap_eV": 0.6, "gap_is_direct": false, "least_direct_gap_eV": 0.69, "density_g_per_cm3": 6.08, "volume_Å3_per_atom": 31.65, "magnetic_order": "none", "formation_energy_with_spin_orbit_eV_per_atom": -0.052, "band_gap_with_spin_orbit_eV": 0.48, "least_direct_gap_with_spin_orbit_eV": 0.53, "dimensions_of_bonding": 1, "is_polar": false, "nearest_neighbours_Å": {"As–Te": 2.79, "Sb–Te": 2.83}, "neighbours": {"Sb": "5 Te (1 at 2.83, 2 at 2.93 and 2 at 3.35 Å) [1 more Te at 3.74 Å]", "As": "6 Te (2 at 2.79, 2 at 2.87 and 2 at 3.03 Å)", "Te1": "3 As (2 at 2.79 and 1 at 2.87 Å)", "Te2": "3 Sb (1 at 2.83 and 2 at 3.35 Å) and 2 As at 3.03 Å", "Te3": "1 As at 2.87 Å and 2 Sb at 2.93 Å"}, "lowest_mixture_of_other_formulas": [{"formula": "As2Te3", "space_group": "C2/m", "share_of_atoms": 0.5, "formation_energy_eV_per_atom": -0.007, "structure_is_from": "the Materials Project"}, {"formula": "Sb2Te3", "space_group": "R-3m", "share_of_atoms": 0.5, "formation_energy_eV_per_atom": -0.128, "structure_is_from": "the Materials Project"}], "energy_above_that_mixture_meV_per_atom": 11}, "notes_on_the_results": {"notes": ["With a gap as narrow as this crystal's, r²SCAN+rVV10 can put the wrong valley lowest, as it does in Ge.", "Through its 3 As, Te1 shares edges with 3 Te, and corners with 9 Te (Te–As–Te 87 to 177°). Through its 2 As, Te2 shares an edge with 1 Te, and corners with 8 Te (Te–As–Te 86 to 175°). Through its 1 As, Te3 shares corners with 5 Te (Te–As–Te 89 to 177°). That count leaves out Sb.", "The strongest bonds, judged by their lengths, form chains, and the shortest contact between those is Sb–Te at 3.35 Å.", "The relaxed crystal is itself among the listed phases, one from Alexandria.", "No moments survive from a start with parallel spins.", "The band gap is indirect, from a point near k = (0, 0.12, 0) to a point near k = (0.5, 0, 0.17). The least direct gap lies at a point near k = (0.42, 0, 0). Here k is in the reciprocal axes of the conventional cell.", "Its band edges weren't searched for again with spin–orbit coupling, so its gap with that may be too wide."]}, "run_times": {"relaxation_and_ground_state": ["The learned potential PET-MAD, first guess at the structure, which DFT may not use (20 atoms): 10 s on 4 vCPUs (Intel Xeon).", "r²SCAN+rVV10 single point, 2 runs (20 atoms): 21 s (20 k-points) and 44 s (16 k-points, spin-polarised) on 4 vCPUs (AMD EPYC).", "r²SCAN+rVV10 relaxation, 2 runs (20 atoms): 18 s (60 k-points, 2 steps) and 37 s (36 k-points, 11 steps) on 16 vCPUs (AMD EPYC).", "r²SCAN+rVV10 single point with band energies, 3 runs (20 atoms, 48 k-points): from 14 s (bands at 14 k-points) to 27 s (bands at 65 k-points) on 16 vCPUs (AMD EPYC), summing to 61 s.", "r²SCAN+rVV10+SOC single point with band energies (20 atoms, 20 k-points, bands at 15 k-points): 35 s on 16 vCPUs (AMD EPYC).", "Together these used 45 vCPU-minutes."]}}